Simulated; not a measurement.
{"formula": "Ba3Pd4Ga4", "space_group": "I-43m", "property": "optical response and colour of a metal", "method": {"name": "r²SCAN", "program": "dft", "known_error": "In our tests on 21 metals, its reflectance near 633 nm missed the measured one by 4 percentage points in the median, but by 19 to 28 in copper, TiN and AuAl₂, and in an earlier test by 38 in VN."}, "notes": ["The spectrum is that of independent particles, without local fields or spin–orbit coupling. The free electrons' damping isn't calculated, but taken as 0.1 eV. The transitions between bands are smeared by 0.1 eV, and their lifetimes, which would smooth peaks and dips, are left out.", "A reflectance is a flat surface's at normal incidence, and the colour is that of its mirror reflection in daylight. They and ε are means over polarisations. The film is free-standing and has that mean ε, and the sunlight is AM1.5G. The sphere is far smaller than the wavelength, and a value for a range is a mean over photon energy. The dip is the lowest clear local minimum from 390 to 750 nm, and its place is only rough.", "The lowest plasmon is taken as the first energy at which ε₁ rises through zero with an ε₂ under 2, or under 5 if that zero is sharp. The strongest peak of energy loss can lie far higher. Over 8 eV ε₁ often grazes zero, so the plasmon can be many eV wide, and another zero could have counted. Its energy hasn't been tested against measurement."], "structure": {"cell": {"a": 8.038}, "sites": [["Ba", "6b", 0, 0.5, 0.5], ["Pd", "8c", 0.1308, 0.1308, 0.1308], ["Ga", "8c", 0.3116, 0.3116, 0.3116]], "relaxed_in": "r²SCAN", "starting_structure": "a calculated one from the Alexandria database"}, "values": {"unscreened_plasma_energy_of_free_electrons_eV": 2.75, "lowest_plasmon_eV": 10.11, "interband_onset_eV": null, "reflectance_percent": {"450 nm": 46, "550 nm": 41, "633 nm": 52, "650 nm": 55}, "permittivity_at_633_nm": {"ε1": -4.1, "ε2": 9.6}, "dip_in_reflectance": {"wavelength_nm": 550, "reflectance_percent": 41}, "interband_ε2": {"0.5 eV": 75, "0.75 eV": 53, "1 eV": 39, "1.25 eV": 22, "1.5 eV": 16, "2 eV": 9.2, "3 eV": 8.8, "5 eV": 5.1}, "plasmonic_quality_−ε1/ε2_at_633_nm": 0.42, "colour_CIELAB": {"L*": 73, "a*": 5, "b*": -1, "C*": 5}, "sunlight_absorbed_by_an_opaque_piece_percent": 42, "daylight_through_a_10_nm_film_percent": 40, "absorption_of_a_small_sphere_in_water_um2_per_um3": {"400 to 700 nm": 25, "700 to 1350 nm": 6.6}, "mean_interband_ε2_from_800_to_2500_nm": 38}, "ground_state": {"method": "r²SCAN", "program": "dft", "energy_above_hull_meV_per_atom": 60, "magnetic_order": "none"}, "notes_on_the_results": {"notes": ["The mean ε₁ first rises through zero at 2.20 eV, but with an ε₂ of 9.5 that is too damped to count as a plasmon. The lowest zero that is sharp, or has little loss, is the plasmon at 10.11 eV.", "Up to 8 eV, the mean ε₂ of the transitions between bands has local peaks of 12 at 2.4 eV and 4.6 at 7.2 eV. It is already over 1 at 0.3 eV, the lowest energy that is looked at, so no onset is given. A clear window, in which it stays under 1 just above the plasmon, is looked for only where the plasmon lies under 5 eV.", "Between 0.5 and 5 eV, a small sphere of it in water absorbs with its most prominent peak at 2.08 eV, where its cross-section for each volume is 24 μm² per μm³ and ε is −1.9 + 9.1i. By 5 eV that cross-section has risen further, to 92. The sphere's plasmon needs ε₁ near −3.5 and a small ε₂."]}, "run_times": {"this_property": ["r²SCAN single point with independent-particle optics (11 atoms, 7×7×7 k-mesh, 186 bands, k·p interpolation between the k-points): 91 s on 4 vCPUs (AMD EPYC)."]}}